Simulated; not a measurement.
{"material": "amorphous InGaZnO₄", "defect": "Li in place of Zn", "method": "These results are calculated by density functional theory, in the hybrid HSE06 unless a key names another functional. The film is modelled by 6 periodic cells, with no surface, which were chosen from 8 for a low energy and a wide gap. First the learned potential PET-MAD-S 1.6 quenched them from the melt at about 60 K/ps, with springs to keep hot anions from pairing. r²SCAN then aged each by keeping whichever of over 100 local disturbances lowered it, and r²SCAN+rVV10 relaxed it to zero stress. Plain r²SCAN then relaxed its atoms once more. Each site is a random Zn atom of a cell. The film only relaxes about the defect, and isn't melted or annealed with it, so an impurity that was there during growth may be bonded otherwise. Our plane-wave PAW DFT code relaxed each charge at fixed volume and spin, first in r²SCAN (500 eV) from distorted starts and from the neighbouring charges' structures, and then in HSE06 (450 eV) from the best of those, at the k-point (¼, ¼, ¼), with Γ too for the band edges. Spin–orbit coupling and zero-point motion are left out. Charged cells have Kumagai and Oba's correction, and vertical levels that of Gake et al., both in our own code, with the film's dielectric constants from perturbation theory in r²SCAN, at Γ in one to three of its cells.", "known_error": "In our tests, mostly on vacancies, H and main-group guests in oxides and nitrides, a site's thermodynamic level in HSE06 moved by 0.05 eV in VASP at the same structures (root mean square), by 0.2 in a cell four times as large, and by 0.2 with 60% more starts, which moved a mean of six sites by 0.1. Most hardly moved, and a few by 1 eV or more. Those starts moved HSE06's vertical levels by 0.4 eV, and formation energies in both HSE06 and r²SCAN by 0.2, apart from two sites in Si₃N₄. Where we compared them, HSE06's gaps of such cells lay from about 1.5 eV under measured ones (SiO₂ and AlN) to about 1 over (Nb₂O₅), so whether a level near an edge is in a real film's gap isn't settled.", "check_against_measurements": "In HSE06, eleven vertical levels in amorphous oxides were 0.9 eV from measured absorption, photoemission and detrapping energies (root mean square), which misses our bar of 0.6, though an absorption also has the attraction that these leave out. The error in a change was 1.2 eV, against 2.1 for predicting none. HSE06's thermodynamic levels in two silicate glasses failed against redox potentials in melts: under 80% of pairs were in order, and changes were worse than predicting none. A melt compensates each charge and these cells don't, and the errors follow the defect's charge, by about 1 eV for each unit.", "definitions": "A level is the Fermi level at which two relaxed charges are equal in energy, whatever barrier lies between them. A vertical level keeps the atoms of its first charge, and has no attraction between electron and hole. Each method's edges are its own highest filled and lowest empty levels of the same cell with nothing added. They can be tail states, and they and the film's own traps can lie on the miscoordinated atoms that a fast quench leaves. U is the level at which a charge gains an electron less that at which it loses one. It is given only at sites where every carrier is on or beside the defect, and the spin on the Li changes in both steps with no bond between anions made or broken, so its mean needn't be the difference of the mean levels. A carrier counts as spread if under about half of it lies in a sphere of 15 atoms' volume. So small a cell can't hold a shallow, hydrogen-like state. A state with no unpaired electron is spin-restricted. Each method has its own state of each charge, which is the lowest that it found, except that one with a spread carrier has to be 0.7 eV lower to count, and one with a carrier trapped elsewhere 0.5 eV. Charges that weren't tried can be lower, as the film itself can trap further carriers. A bond is any contact within 0.45 Å of the covalent radii's sum that no third atom bridges at over 80°. Formation energies have the Fermi level at the method's own valence edge, and exchange atoms with bcc Li and hcp Zn. They leave out what the glass itself gained, where undoing the defect shows a gain. If the Li held all the change, its formal valence would be the charge plus 2. An atom's spin or share is that in its Voronoi cell.", "charges_tried": ["0", "−1"], "site": "5 of 6", "place_angstrom": [5.55, 1.21, 2.92], "bonds_of_the_Zn_that_was_there_in_r2scan": "O at 1.93, O at 1.95, O at 1.97, O at 1.97 Å", "the_host_cells_atoms_by_number_of_bonds_in_r2scan": {"Ga": {"4": 8, "5": 6, "6": 1}, "In": {"5": 9, "6": 6}, "O": {"3": 26, "4": 33, "5": 1}, "Zn": {"4": 9, "5": 6}}, "structure_before_relaxing_made_from_the_r2scan_host": {"lattice_angstrom": [[10.6, -0.059, 0.395], [-0.066, 11.175, 0.141], [0.393, 0.138, 10.858]], "positions_angstrom": {"Ga1": [1.38, 1.58, 4.5], "Ga2": [7.53, 7.0, 7.79], "Ga3": [9.62, 3.79, 11.62], "Ga4": [6.83, 8.03, 1.94], "Ga5": [9.24, 5.79, 5.77], "Ga6": [1.79, 3.6, 10.09], "Ga7": [7.7, 9.01, 9.91], "Ga8": [8.9, 9.95, 2.84], "Ga9": [10.63, 9.94, 10.48], "Ga10": [6.16, 10.02, 4.34], "Ga11": [10.18, 0.3, 7.82], "Ga12": [4.55, 5.73, 8.02], "Ga13": [0.6, 0.94, 1.08], "Ga14": [3.79, 7.86, 2.95], "Ga15": [2.96, 10.73, 3.1], "In16": [4.74, 8.88, 8.29], "In17": [4.04, 1.18, 6.01], "In18": [5.61, 6.95, 5.17], "In19": [6.97, 5.19, 2.85], "In20": [2.23, 6.42, 6.03], "In21": [8.05, 1.34, 9.71], "In22": [6.56, 4.03, 5.97], "In23": [4.73, 2.64, 8.94], "In24": [10.04, 5.07, 8.82], "In25": [2.7, 0.05, 8.93], "In26": [8.59, 1.82, 3.44], "In27": [10.65, 8.45, 7.77], "In28": [0.81, 7.82, 3.64], "In29": [9.82, 7.12, 0.9], "In30": [0.23, 4.5, 3.02], "O31": [0.6, 2.84, 11.37], "O32": [8.21, 6.08, 9.19], "O33": [2.21, 4.14, 2.46], "O34": [0.51, 6.43, 2.05], "O35": [2.48, 11.25, 4.87], "O36": [0.88, 3.6, 8.49], "O37": [1.32, 8.24, 10.39], "O38": [10.33, 5.34, 10.89], "O39": [8.12, 6.76, 2.06], "O40": [5.58, 7.15, 3.04], "O41": [2.74, 2.77, 5.14], "O42": [0.54, 1.57, 6.31], "O43": [2.83, 6.67, 3.99], "O44": [5.39, 4.55, 9.18], "O45": [3.86, 10.44, 7.25], "O46": [8.47, 1.33, 7.61], "O47": [1.84, 1.09, 2.49], "O48": [6.68, 8.7, 5.5], "O49": [3.15, 2.37, 10.46], "O50": [8.86, 3.96, 2.55], "O51": [7.97, 11.05, 4.67], "O52": [1.2, -0.35, -0.07], "O53": [6.78, 8.56, 8.34], "O54": [3.13, 1.77, 7.86], "O55": [9.65, 8.81, 4.06], "O56": [5.58, 0.54, 4.77], "O57": [8.51, 3.34, 10.25], "O58": [6.19, 5.92, 7.02], "O59": [2.16, 9.14, 2.52], "O60": [5.65, 2.38, 6.96], "O61": [4.06, 10.01, 10.06], "O62": [4.07, 7.58, 6.56], "O63": [4.29, 9.35, 4.07], "O64": [10.51, 2.56, 4.36], "O65": [3.48, 7.29, 1.2], "O66": [7.12, 10.67, 10.28], "O67": [7.86, 2.65, 5.19], "O68": [10.95, 5.73, 5.14], "O69": [5.98, 4.92, 0.96], "O70": [9.68, 0.44, 2.34], "O71": [9.35, 9.18, 1.2], "O72": [4.34, 11.2, 1.99], "O73": [1.4, 8.38, 5.66], "O74": [4.21, 7.08, 9.25], "O75": [0.95, 6.62, 7.83], "O76": [9.0, 7.33, 6.73], "O77": [7.11, 1.85, 1.99], "O78": [5.32, 4.84, 4.45], "O79": [6.61, 8.07, 11.09], "O80": [1.01, 10.21, 8.31], "O81": [9.51, 10.02, 7.08], "O82": [9.87, 11.61, 9.85], "O83": [7.02, 9.69, 2.68], "O84": [9.47, 8.56, 9.65], "O85": [2.6, 5.19, 10.42], "O86": [4.55, 2.83, 2.53], "O87": [6.02, 1.85, 10.33], "O88": [9.13, 4.42, 7.02], "O89": [7.72, 5.6, 4.8], "O90": [3.25, 4.88, 7.04], "Zn91": [2.38, 8.95, 0.52], "Zn92": [7.26, 0.97, 6.08], "Zn93": [7.14, 4.77, 10.0], "Zn94": [3.66, 4.05, 3.83], "Zn95": [3.07, 9.4, 5.75], "Zn96": [8.57, 9.28, 5.63], "Zn97": [1.99, 3.18, 6.99], "Zn98": [5.28, 6.62, 10.97], "Zn99": [5.12, -0.26, 0.12], "Zn100": [2.28, 5.76, 1.36], "Zn101": [5.82, 2.95, 1.01], "Zn102": [2.97, 2.49, 1.53], "Zn103": [9.54, 2.65, 6.36], "Zn104": [2.14, 6.77, 9.43], "Li105": [5.55, 1.21, 2.92]}}, "gap_in_hse06_ev": 2.5, "gap_in_r2scan_ev": 1.34, "levels": [{"charges": "0/−1", "above_valence_edge_in_hse06_ev": 0.97, "below_conduction_edge_in_hse06_ev": 1.53, "above_valence_edge_in_r2scan_ev": 0.27, "notes_on_hse06": ["Here the spin changes on the atoms beside the Li, and hardly on the Li itself."]}], "vertical_levels": [{"from_charge": "0", "to_charge": "−1", "above_valence_edge_in_hse06_ev": 2.42, "below_conduction_edge_in_hse06_ev": 0.08}, {"from_charge": "−1", "to_charge": "0", "above_valence_edge_in_hse06_ev": -0.19, "below_conduction_edge_in_hse06_ev": 2.69, "notes_on_hse06": ["Here it lies within the valence band."]}], "states_in_hse06": [{"charge": "0", "unpaired_electrons": 1, "carriers": "on or beside the defect", "lowest_of_the_charges_tried_at_fermi_levels": "below 0.97 eV", "formation_energy_in_r2scan_ev": 0.24, "bonds_of_the_added_Li": "O at 1.86, O at 1.93, O at 1.99, O at 2.00 Å", "atoms_with_most_spin": [{"atom": "O86", "spin": 0.48, "from_the_added_atom_angstrom": 1.9, "bonds": "Li at 1.86, Zn at 1.95, Zn at 1.99, Zn at 2.00 Å"}, {"atom": "O77", "spin": 0.4, "from_the_added_atom_angstrom": 2.0, "bonds": "Zn at 1.97, Li at 1.99, In at 2.20, In at 2.26 Å"}], "other_minima": [{"uncorrected_energy_over_this_in_hse06_ev": 0.32, "unpaired_electrons": 1}], "unpaired_electrons_tried_in_either_method": [1], "starts": {"HSE06": 4, "r²SCAN": 10}, "largest_force_ev_per_angstrom": 0.028, "relaxed_positions_of_atoms_that_moved_over_0.15_angstrom": {"In19": [6.98, 4.98, 2.83], "O47": [1.7, 1.02, 2.5], "O50": [9.04, 3.91, 2.54], "O51": [8.03, 11.11, 4.48], "O57": [8.45, 3.25, 10.44], "O70": [9.41, 0.6, 2.08], "O72": [4.23, 11.47, 1.99], "O77": [6.77, 2.75, 2.61], "Zn102": [3.04, 2.21, 1.57], "Li105": [5.42, 1.37, 3.12]}}, {"charge": "−1", "unpaired_electrons": 0, "lowest_of_the_charges_tried_at_fermi_levels": "above 0.97 eV", "formation_energy_in_r2scan_ev": 0.51, "correction_included_in_hse06_ev": 0.21, "bonds_of_the_added_Li": "O at 1.78, O at 1.86, O at 1.91 Å", "other_minima": [{"uncorrected_energy_over_this_in_hse06_ev": 0.06, "unpaired_electrons": 0}], "unpaired_electrons_tried_in_either_method": [0], "starts": {"HSE06": 2, "r²SCAN": 9}, "largest_force_ev_per_angstrom": 0.026, "relaxed_positions_of_atoms_that_moved_over_0.15_angstrom": {"Ga3": [9.42, 3.59, 11.68], "In24": [9.97, 4.95, 8.9], "O38": [10.2, 5.23, 10.99], "O50": [8.93, 4.06, 2.66], "O57": [8.59, 3.39, 9.96], "O77": [7.71, 2.14, 1.49], "O86": [4.69, 2.77, 2.57], "Zn101": [5.92, 2.85, 1.11], "Li105": [5.33, 1.19, 3.07]}}]}